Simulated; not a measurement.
{"material": "amorphous Zn₄₃Sn₃₇In₂₀ oxide", "nominal_atomic_percent": {"In": 8.1, "O": 59.51, "Sn": 14.98, "Zn": 17.41}, "how_its_cells_were_made": "The learned potential PET-MAD-S 1.6 cooled 6 melts of about 100 atoms (starting temperature 3100 to 3700 K) at 69 to 81 K/ps, with its pressure corrected to DFT's, to 45% of their starting temperature, and then to 300 K in a few ps. VASP, in r²SCAN+rVV10 without spin, then relaxed each glass's atoms and volume at 0 K. Springs kept the hot anions from pairing. So fast a quench leaves more disorder than a real glass has, and the composition may really crystallise or unmix.", "cell": "Number 3 of 6. One cell's values scatter about the glass's.", "atoms_in_the_cell": {"In": 8, "O": 59, "Sn": 15, "Zn": 17}, "structure": {"method": "A learned potential's quench, last relaxed in r²SCAN+rVV10 by our DFT code.", "cubic_cell_side_angstrom": 10.714, "positions_angstrom": {"In": [[5.15, 5.72, 1.67], [10.54, 3.35, 0.4], [9.2, 0.64, 4.35], [8.87, 1.66, 8.39], [8.34, 6.33, 9.97], [6.19, 10.34, 3.71], [4.99, 7.5, 9.5], [1.04, 1.38, 6.05]], "O": [[3.08, 6.73, 9.34], [10.13, 4.92, 6.63], [9.09, 4.32, 3.12], [3.59, 8.04, 6.84], [8.49, 2.62, 0.78], [7.21, 2.85, 8.1], [8.07, 9.51, 4.55], [2.99, 1.1, 9.71], [7.33, 3.75, 5.35], [1.47, 7.49, 0.99], [7.31, 6.39, 2.11], [0.78, 7.35, 5.96], [6.01, 4.07, 2.68], [1.69, 3.98, 9.78], [1.88, 2.93, 7.12], [6.09, 8.33, 3.22], [2.03, 1.55, 3.82], [6.21, 8.57, 7.02], [0.61, 6.12, 8.83], [1.67, 2.33, 1.21], [9.69, 7.91, 10.31], [2.71, 7.52, 3.91], [6.16, 10.44, 1.12], [8.57, 9.33, 1.74], [5.51, 5.85, 8.2], [10.08, 0.98, 2.42], [1.02, 4.76, 1.52], [4.72, 1.99, 0.9], [8.17, 6.14, 7.94], [4.58, 9.79, 4.98], [0.5, 10.39, 0.4], [4.48, 9.54, 9.24], [4.58, 7.58, 1.0], [5.38, 1.54, 4.4], [3.55, 4.82, 0.71], [0.64, 4.74, 4.21], [8.24, 6.64, 5.27], [4.32, 3.39, 8.97], [5.38, 6.23, 5.25], [2.91, 0.47, 6.56], [1.02, 9.38, 2.77], [7.99, 0.87, 6.32], [10.0, 3.29, 9.09], [7.47, 1.15, 2.96], [1.36, 9.14, 8.33], [2.43, 5.52, 6.84], [9.36, 5.17, 0.59], [10.06, 2.33, 5.23], [0.03, 0.81, 7.96], [0.12, 10.3, 5.33], [3.38, 4.66, 3.81], [3.23, 10.28, 1.64], [8.41, 0.27, 9.92], [4.76, 3.38, 6.26], [9.04, 8.73, 7.54], [9.96, 7.45, 2.99], [6.59, 4.98, 0.05], [6.94, 7.96, 10.07], [5.38, 0.82, 7.44]], "Sn": [[1.36, 0.52, 2.1], [4.43, 9.81, 7.11], [3.25, 2.97, 10.63], [1.95, 7.37, 7.77], [4.44, 0.09, 0.12], [6.67, 6.6, 6.71], [1.87, 5.85, 10.69], [10.49, 8.63, 1.25], [2.12, 5.85, 4.88], [6.42, 2.21, 6.34], [7.79, 4.38, 1.64], [8.02, 7.69, 3.55], [8.36, 0.6, 1.21], [0.69, 4.24, 7.99], [9.28, 4.13, 5.06]], "Zn": [[6.19, 4.01, 9.17], [5.69, 2.18, 2.57], [4.06, 4.74, 7.48], [9.66, 6.89, 6.83], [1.94, 3.53, 3.01], [10.46, 5.67, 2.57], [7.7, 9.67, 6.52], [8.48, 9.14, 9.39], [3.64, 1.99, 7.69], [10.63, 9.69, 7.19], [2.92, 8.34, 2.02], [1.28, 0.06, 9.38], [6.5, 8.48, 1.2], [3.6, 0.84, 4.71], [5.24, 4.37, 4.6], [0.85, 8.66, 4.51], [4.48, 7.86, 4.74]]}}, "density": {"method": "The volume that VASP's r²SCAN+rVV10 gave after the learned potential's quench.", "known_error": "It was 4% from the measured density (root mean square) in 45 oxide glasses and dense films.", "g_per_cm3": 6.42}, "thermal_conductivity": {"method": "Calculated by the harmonic theory of Allen and Feldman, in r²SCAN+rVV10 without spin, by our plane-wave PAW DFT code. That relaxed the cell's atoms again at its volume, to 0.003 eV/Å, and found its force constants by perturbation theory, at 500 eV and Γ. They were interpolated to 4×4×4 wavevectors, with the long-ranged forces of the Born charges. A mode's diffusivity sums its couplings to the others by the heat flux, and we gave that sum's delta function a Gaussian's standard deviation of 0.99 meV, which is four spacings of the lower half of the modes. The modes have Bose–Einstein statistics, and the structure is frozen at every temperature. Anharmonicity, the long free paths of sound waves, any electrons' heat and a film's interfaces are left out.", "known_error": "It usually reads low, and it failed its check on films. For about 55 bulk oxide glasses at room temperature, it gave a median 0.8 of the measured value, and 0.65 to 1.1 for eight in ten. About a quarter of those were measured as diffusivities, which we multiplied by our own heat capacities. For 19 oxide and nitride films the median was 0.8 too, but that range was 0.5 to 1.6, and it predicted the changes between one laboratory's films no better than assuming none. In–Zn and In–Ga–Zn oxides read 0.45 to 0.75, and no oxide of Hf or Zr could be checked. Other temperatures are nearly unchecked, and the cold values can be much lower still, as Si₃N₄'s was at 100 K.", "at_300_k_w_per_m_k": 0.798, "along_x_y_and_z_at_300_k_w_per_m_k": [0.785, 0.882, 0.727], "by_temperature_w_per_m_k": {"100 K": 0.449, "150 K": 0.591, "200 K": 0.687, "250 K": 0.753, "300 K": 0.798, "400 K": 0.853, "500 K": 0.883, "600 K": 0.9}}, "dielectric_response": {"method": "Perturbation theory in r²SCAN+rVV10 by our DFT code, on a shifted 2×2×2 mesh, with the ions' part from the harmonic modes at Γ. One soft mode can dominate that part in a cell.", "known_error": "These weren't themselves checked against measurements. In 356 oxide cells both constants were a median 2% above those of a method in VASP, whose static constant erred by about 25% against measured oxides. That one was 1.6 to 1.8 times too high for five of nine films with much La or Zr, and only 0.4 to 0.6 of the four highest measured constants, those of Nb₂O₅, SrTa₂O₆, LaLuO₃ and a bismuth borate.", "electronic_dielectric_constant": 4.36, "static_dielectric_constant": 16.9, "mean_born_charges_e": {"In": 3.27, "O": -2.1, "Sn": 4.03, "Zn": 2.2}}, "run_times": ["r²SCAN+rVV10 relaxation, perturbation theory with a field and Allen–Feldman sums in our DFT code (99 atoms): 612 s on 16 vCPUs (AMD EPYC)."]}